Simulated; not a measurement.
{"formula": "K2O2", "space_group": "Cmce", "property": "relaxed structure and ground state", "method": {"name": "PBE0", "program": "dft", "in_general": "The crystal is relaxed with density functional theory in a plane-wave PAW code, using PBE0, a hybrid functional with a quarter of exact exchange, with spin. DFT starts from a learned potential's guess (PET-MAD or PET-OMat) where that lies near the starting structure, and from the starting structure too where the guess goes far. A few collinear magnetic orders are tried wherever a moment survives, and the relaxation keeps the starting symmetry unless such an order lowers it. All this is at 0 K, for perfectly ordered crystals, without zero-point energy, spin–orbit coupling, a Hubbard U or long-range dispersion forces. Here r²SCAN relaxes each crystal first and searches its magnetic orders. PBE0 then relaxes it again on a coarser k-mesh, and its energy is corrected to the usual mesh by the change that r²SCAN shows between the two. In HSE06, where we tested it, that leaves an error of about 2 meV per atom in an insulator, and up to 20 in a metal. Where both functionals give a crystal no moments and a gap of over 0.15 eV, and r²SCAN shows that the coarser mesh displaces its structure, that is corrected in the same way.", "caveats": ["Here k is in the reciprocal axes of the conventional cell. PBE0 is meant for wide gaps. In our tests, those that it put under 5 eV were 0.5 eV too wide on average, though ZnO's and AgCl's were a little too narrow."]}, "notes": ["Its formula, as written here, counts as 2 formula units."], "structure": {"cell": {"a": 6.718, "b": 6.981, "c": 6.486}, "sites": [["K", "8e", 0.25, 0.1597, 0.25], ["O", "8f", 0, 0.0856, 0.5676]], "relaxed_in": "PBE0", "starting_structure": "a measured one from the Crystallography Open Database", "before_relaxation": {"space_group": "Cmce", "cell": {"a": 6.736, "b": 7.001, "c": 6.479}, "sites": [["K", "8e", 0.25, 0.16, 0.25], ["O", "8f", 0, 0.088, 0.566]]}}, "values": {"volume_Å3_per_atom": 19.01, "density_g_per_cm3": 2.41, "formation_energy_eV_per_atom": -1.04, "band_gap_eV": 4.74, "least_direct_gap_eV": 4.86, "magnetic_order": "none"}, "measured": ["Measured at an unlisted temperature: a = 6.736 Å, b = 7.001 Å and c = 6.479 Å (Wyckoff, Crystal Structures, volume 1, 1963; COD 9008989). The relaxed volume is 0.4% smaller. In the measured cell, the relaxed fractional coordinates put every atom within 0.02 Å of its measured place."], "notes_on_the_results": {"notes": ["Relaxed K₂O₂ (its formula unit is taken as KO): space group Cmce, 8 atoms in the primitive cell, 19.01 Å³ per atom, 2.41 g/cm³", "Neighbours: K has 6 O (2 at 2.67, 2 at 2.71 and 2 at 2.72 Å). O has 1 O at 1.48 Å and 6 K (2 at 2.67, 2 at 2.71 and 2 at 2.72 Å). The shortest K–K distance is 3.36 Å.", "Formation energy: −1.040 eV per atom, from bcc K (space group Im-3m) and O₂ molecules.", "Magnetism: no moments.", "r²SCAN had relaxed the crystal to 18.78 Å³ per atom.", "Band gap (PBE0): 4.74 eV, indirect, from the zone-boundary point k = (0, 1, 0) to a point near k = (0, 0.28, 0). The least direct gap is 4.86 eV, at a point near k = (0, 0.28, 0). On this structure r²SCAN's gap is 2.84 eV, and its least direct gap is 2.91 eV. Here k is in the reciprocal axes of the conventional cell. PBE0 is meant for wide gaps. In our tests, those that it put under 5 eV were 0.5 eV too wide on average, though ZnO's and AgCl's were a little too narrow."]}, "run_times": {"this_calculation": ["r²SCAN single point, 4 runs (8 atoms): from 4 s (32 k-points) to 8 s (256 k-points) on 4 vCPUs (AMD EPYC), summing to 27 s.", "r²SCAN relaxation (8 atoms, 72 k-points, 5 steps): 8 s on 4 vCPUs (AMD EPYC).", "PBE0 relaxation (8 atoms, 32 k-points, 4 steps): 13 s on 16 vCPUs (AMD EPYC).", "r²SCAN single point with band energies, 2 runs (8 atoms, 72 k-points): 5 s (bands at 19 k-points) and 7 s (bands at 92 k-points) on 4 vCPUs (AMD EPYC).", "PBE0 single point with band energies (8 atoms, 64 k-points, bands at 2 k-points): 9 s on 16 vCPUs (AMD EPYC).", "Together these used 9.0 vCPU-minutes."]}}